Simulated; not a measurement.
{"formula": "BaAg2SnS4", "space_group": "I222", "property": "the band gap in LAK, TASK, mTASK or HLE17, semilocal stand-ins for a hybrid", "method": {"name": "a meta-GGA made for gaps, starting from the crystal as relaxed in r²SCAN", "program": "VASP 6.6.1", "settings": {"functional": "mTASK"}, "run_in": "mTASK", "in_general": "Each meta-GGA is self-consistent on the ground state's structure and magnetic order, without spin–orbit coupling. In our tests against measured gaps, mean errors for s–p semiconductors and wide-gap insulators were: TASK +0.1 and −0.5 eV, mTASK +0.4 and +0.5, LAK −0.2 and −2.4, HLE17 −0.3 and −1.7, and r²SCAN −0.6 and −2.5. All were low for oxides with empty d shells, and TASK averaged −0.7 in oxides and fluorides. VASP gives the levels, and our own scripts find the band edges. Any check in GPAW calls Libxc through a wrapper of our own for LAK and HLE17, and makes some of its PAW files afresh."}, "values": {"band_gap_in_mTASK_in_eV": 1.66, "excess_of_the_least_direct_gap_over_the_band_gap_in_mTASK_in_eV": 0.22}, "structure": {"cell": {"a": 6.862, "b": 7.232, "c": 8.188}, "sites": [["Ag", "4i", 0, 0, 0.3134], ["Ba", "2b", 0.5, 0, 0], ["Sn", "2d", 0, 0.5, 0], ["S", "8k", 0.2031, 0.3088, 0.1701]], "relaxed_in": "r²SCAN", "starting_structure": "a measured one from the Crystallography Open Database"}, "notes_on_the_results": {"notes": ["Band gap in mTASK, by VASP, on the structure that r²SCAN gave: 1.66 eV, indirect, from the zone-boundary point k = (0, 0, 1) to Γ. The least direct gap is 1.88 eV, at the zone-boundary point k = (0, 0, 1). Here k is in the reciprocal axes of the conventional cell.", "Band gap in r²SCAN itself, by our DFT code in the ground state: 0.82 eV, indirect, from the zone-boundary point k = (0, 0, 1) to Γ."]}, "run_times": {"this_calculation": ["VASP, mTASK ground state and band-edge search (8 atoms, 96 k-points): 3.3 min on 16 vCPUs (AMD EPYC)."]}}